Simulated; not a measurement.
{"formula": "FeF3", "space_group": "R-3c", "property": "surface energy and band edges", "of": {"face": "(1 1 -2 0)", "termination": "2 F, with F at 0.49 Å beneath it as cut"}, "method": {"name": "r²SCAN+U (U = 2.5 eV on Fe) on a slab, with HSE06 for the band edges that are marked so", "program": "dft", "known_error": "Magnets with a gap are untested, and on ten faces of other crystals ionisation energies were on average 0.8 eV too low in r²SCAN and 0.4 eV off in HSE06, and up to 1.7 and 1.1 too low. No slab in those tests had a U."}, "notes": ["The slab was started in the crystal's magnetic order, and no other was tried at the face.", "The band edges are the crystal's own, and leave out the face's states in the gap.", "The moments are sizes, for each element's outermost atoms, however deep those lie. Each is within a sphere whose radius is about 0.4 of its atom's shortest bond, so a change in that bond at the face changes the value by that alone.", "The cut breaks 10.0 Fe–F (1.93 Å) bonds per nm², for the two new faces together.", "With a U, the d or f electrons at a face may have several states, and no other was sought.", "The slab is bare and stoichiometric. A learned potential (PET-OMat) chose its cut and starting positions, from which r²SCAN+U relaxed it, with its middle held. A reconstruction may have been missed.", "The remaining notes are on the crystal's structure and ground state.", "In our tests on five chlorides and bromides, the gap in r²SCAN with a U was up to 1.5 eV too narrow. We have tested no fluoride, whose gap may be several eV too narrow.", "r²SCAN+U can choose the wrong magnetic order, or give one to a crystal that really has none."], "values": {"surface_energy_J_per_m2": 0.78, "ionisation_energy_eV": 11.14, "electron_affinity_eV": 7.0, "ionisation_energy_hse06_eV": 12.14, "electron_affinity_hse06_eV": 6.69, "gap_at_face_eV": 3.04, "filled_surface_states_above_valence_top_eV": 1.1, "tensile_surface_stress_averaged_over_directions_N_per_m": -0.3, "outer_atoms_move_out_from_slab_middle_A": {"F": 0.37}, "moment_within_spheres_of_topmost_atoms_μB": {"Fe": 3.83}, "their_moment_within_spheres_in_the_crystal_μB": {"Fe": 4.08}}, "structure": {"cell": {"a": 5.142, "c": 13.426}, "sites": [["Fe", "6b", 0, 0, 0], ["F", "18e", 0.3973, 0, 0.25]], "relaxed_in": "r²SCAN+U (U = 2.5 eV on Fe)", "starting_structure": "a measured one from the Crystallography Open Database", "slab": {"atoms": 48, "thickness_A": 15.4, "surface_cell": {"a": 5.37, "b": 7.44, "gamma": 86.6}}}, "ground_state": {"method": "r²SCAN+U", "program": "dft", "energy_above_hull_meV_per_atom": 0, "magnetic_order": "antiferromagnetic"}, "run_times": {"this_property": ["The learned potential PET-OMat, first guess at the structure, which DFT may not use (8 atoms): 7 s on 4 vCPUs (Intel Xeon).", "The learned potential PET-OMat, screening and relaxations of candidate slabs, 3 runs (at most 96 atoms): from 54 s (1 face) to 8.3 min (13 faces) on 16 vCPUs, summing to 10 min.", "r²SCAN+U relaxation in a fixed cell, 7 runs (spin-polarised, cell with vacuum): from 15 s (32 atoms, 9 k-points, 4 steps) to 56 s (48 atoms, 12 k-points, 5 steps) on 16 vCPUs (AMD EPYC), summing to 4.6 min.", "r²SCAN+U relaxation in a fixed cell (24 atoms, 12 k-points, spin-polarised, cell with vacuum, 6 steps): 4 s on one H100 GPU.", "r²SCAN+U single point, 11 runs (spin-polarised, cell with vacuum): from 10 s (24 atoms, 9 k-points) to 39 s (40 atoms, 16 k-points) on 16 vCPUs (AMD EPYC), summing to 4.0 min.", "r²SCAN+U single point, 4 runs (spin-polarised): from 7 s (8 atoms, 108 k-points) to 41 s (24 atoms, 16 k-points, cell with vacuum) on 4 vCPUs (Intel Xeon), summing to 72 s.", "r²SCAN+U single point with band energies, 4 runs (spin-polarised, cell with vacuum): from 58 s to 80 s (both of those: 48 atoms, 12 k-points, bands at 29 k-points) on 16 vCPUs (AMD EPYC), summing to 4.6 min.", "r²SCAN+U single point with band energies (8 atoms, 4×4×4 k-mesh, bands at 1 k-point, spin-polarised): 10 s on 4 vCPUs (AMD EPYC).", "HSE06 single point (8 atoms, 4×4×4 k-mesh, spin-polarised): 7 s on 16 vCPUs (AMD EPYC 9R45).", "HSE06 single point, 4 runs (spin-polarised, cell with vacuum): from 7.6 min (24 atoms, 9 k-points) to 13 min (32 atoms, 6 k-points) on 16 vCPUs (AMD EPYC), summing to 44 min.", "Together these used 18 vCPU-hours and 4 s of an H100.", "These runs were for 4 cuts of its faces together."]}}